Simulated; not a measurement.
{"series": "Core levels after a step on α-cristobalite SiO₂(101) with 4.9 single silanols per nm²: first a precursor of Mo binds at O–H and loses NMe₂ as HNMe₂; and in this step H₂O replaces the grafted group's NMe₂ with OH, releasing HNMe₂", "what_changes": "the rest of the precursor", "about": "These values are gathered from the members' own records, and the series may have further members that aren't given here. A pair of members is compared in the methods that have both. The methods disagree on it if two put it in opposite orders, each by more than any stated margin, and it's otherwise too close to tell if one is within that margin. Signs are counted likewise. A percentage is null where the mean size is within the margin. Agreement between methods doesn't show that they're right.", "quantities": [{"quantity": "Mo 3d5/2 binding energy from the clean face's vacuum level, in eV", "methods_and_checks": ["Plane-wave PAW DFT in VASP 6.6.1, as the difference of total energies with and without a core hole, corrected on a surface for the hole's periodic images. Each functional takes the same structure, which r²SCAN+rVV10 in our DFT code relaxed, mostly from a learned potential's proposal. Each element's binding energies are tied to one measured line, so the functionals' agreement on their size shows little, and it's their changes between members that test them. The runs have a frozen core, and on our test molecules r²SCAN's 2p shifts of Al, Si, P and S were on average 6 to 7% larger than all-electron PySCF's, by up to 0.6 eV, and some metals' were off by as large a share or more. A small shift whose initial- and final-state parts nearly cancel can be off by a larger one. A member with unlike atoms of an element gives the sort that its note names. Unless the quantity names an element, that atom can be of another element from one member to the next, as the one that binds comes first. Outside metals each face has its own zero, its vacuum level, so a change of binding energy between faces includes that of their potentials, and spectra wouldn't show it as it stands. Members can differ in their site and coverage, and their own records have the known errors."], "members": [{"member": "Mo(NMe₂)₄", "note": "3d5/2 of Mo in C4H13MoN2O, bonded to 2 N and O, and to O of the surface; its own record has a doubt; its sort is unchecked against measurements", "r²SCAN": 235.08, "HSE06": 235.64, "PBEsol": 234.77}, {"member": "Mo(NtBu)₂(NMe₂)₂", "note": "3d5/2 of Mo in C8H19MoN2O, bonded to 2 N and O, and to O of the surface; its sort is unchecked against measurements", "r²SCAN": 236.79, "HSE06": 237.39, "PBEsol": 236.39}], "agreement": {"margin": 0.1, "all methods": {"on_each_member's_sign": {"agree": 2, "disagree": 0}, "on_each_pair's_order": {"agree": 1, "disagree": 0}}, "HSE06 against r²SCAN": {"on_each_member's_sign": {"agree": 2, "disagree": 0}, "on_each_pair's_order": {"agree": 1, "disagree": 0}, "mean_difference": 0.58, "mean_absolute_difference_as_percent_of_the_mean_size": 0.2, "mean_absolute_difference_in_changes_between_members_as_percent_of_their_mean_size": 2.3}, "PBEsol against r²SCAN": {"on_each_member's_sign": {"agree": 2, "disagree": 0}, "on_each_pair's_order": {"agree": 1, "disagree": 0}, "mean_difference": -0.355, "mean_absolute_difference_as_percent_of_the_mean_size": 0.2, "mean_absolute_difference_in_changes_between_members_as_percent_of_their_mean_size": 5.3}}}, {"quantity": "O 1s binding energy from the clean face's vacuum level, in eV", "methods_and_checks": ["Plane-wave PAW DFT in VASP 6.6.1, as the difference of total energies with and without a core hole, corrected on a surface for the hole's periodic images. Each functional takes the same structure, which r²SCAN+rVV10 in our DFT code relaxed, mostly from a learned potential's proposal. Each element's binding energies are tied to one measured line, so the functionals' agreement on their size shows little, and it's their changes between members that test them. The runs have a frozen core, and on our test molecules r²SCAN's 2p shifts of Al, Si, P and S were on average 6 to 7% larger than all-electron PySCF's, by up to 0.6 eV, and some metals' were off by as large a share or more. A small shift whose initial- and final-state parts nearly cancel can be off by a larger one. A member with unlike atoms of an element gives the sort that its note names. Unless the quantity names an element, that atom can be of another element from one member to the next, as the one that binds comes first. Outside metals each face has its own zero, its vacuum level, so a change of binding energy between faces includes that of their potentials, and spectra wouldn't show it as it stands. Members can differ in their site and coverage, and their own records have the known errors."], "members": [{"member": "Mo(NMe₂)₄", "note": "1s of O in C4H13MoN2O, bonded to H and Mo; its own record has a doubt; its sort is unchecked against measurements", "r²SCAN": 537.54, "HSE06": 537.53, "PBEsol": 537.59}, {"member": "Mo(NtBu)₂(NMe₂)₂", "note": "1s of O in C8H19MoN2O, bonded to H and Mo; its sort is unchecked against measurements", "r²SCAN": 537.73, "HSE06": 537.72, "PBEsol": 537.76}], "agreement": {"margin": 0.1, "all methods": {"on_each_member's_sign": {"agree": 2, "disagree": 0}, "on_each_pair's_order": {"agree": 1, "disagree": 0}}, "HSE06 against r²SCAN": {"on_each_member's_sign": {"agree": 2, "disagree": 0}, "on_each_pair's_order": {"agree": 1, "disagree": 0}, "mean_difference": -0.01, "mean_absolute_difference_as_percent_of_the_mean_size": 0.0, "mean_absolute_difference_in_changes_between_members_as_percent_of_their_mean_size": 0.0}, "PBEsol against r²SCAN": {"on_each_member's_sign": {"agree": 2, "disagree": 0}, "on_each_pair's_order": {"agree": 1, "disagree": 0}, "mean_difference": 0.04, "mean_absolute_difference_as_percent_of_the_mean_size": 0.0, "mean_absolute_difference_in_changes_between_members_as_percent_of_their_mean_size": 10.5}}}, {"quantity": "N 1s binding energy from the clean face's vacuum level, in eV", "methods_and_checks": ["Plane-wave PAW DFT in VASP 6.6.1, as the difference of total energies with and without a core hole, corrected on a surface for the hole's periodic images. Each functional takes the same structure, which r²SCAN+rVV10 in our DFT code relaxed, mostly from a learned potential's proposal. Each element's binding energies are tied to one measured line, so the functionals' agreement on their size shows little, and it's their changes between members that test them. The runs have a frozen core, and on our test molecules r²SCAN's 2p shifts of Al, Si, P and S were on average 6 to 7% larger than all-electron PySCF's, by up to 0.6 eV, and some metals' were off by as large a share or more. A small shift whose initial- and final-state parts nearly cancel can be off by a larger one. A member with unlike atoms of an element gives the sort that its note names. Unless the quantity names an element, that atom can be of another element from one member to the next, as the one that binds comes first. Outside metals each face has its own zero, its vacuum level, so a change of binding energy between faces includes that of their potentials, and spectra wouldn't show it as it stands. Members can differ in their site and coverage, and their own records have the known errors."], "members": [{"member": "Mo(NMe₂)₄", "note": "1s of N in C4H13MoN2O, bonded to 2 C and Mo; its own record has a doubt; its sort is unchecked against measurements", "r²SCAN": 403.83, "HSE06": 403.89, "PBEsol": 404.01}, {"member": "Mo(NtBu)₂(NMe₂)₂", "note": "1s of N in C8H19MoN2O, bonded to C and Mo; the mean of 1 at 402.93 and 1 at 403.48 in r²SCAN; its sort is unchecked against measurements", "r²SCAN": 403.2, "HSE06": 403.35, "PBEsol": 403.36}], "agreement": {"margin": 0.1, "all methods": {"on_each_member's_sign": {"agree": 2, "disagree": 0}, "on_each_pair's_order": {"agree": 1, "disagree": 0}}, "HSE06 against r²SCAN": {"on_each_member's_sign": {"agree": 2, "disagree": 0}, "on_each_pair's_order": {"agree": 1, "disagree": 0}, "mean_difference": 0.105, "mean_absolute_difference_as_percent_of_the_mean_size": 0.0, "mean_absolute_difference_in_changes_between_members_as_percent_of_their_mean_size": 14.3}, "PBEsol against r²SCAN": {"on_each_member's_sign": {"agree": 2, "disagree": 0}, "on_each_pair's_order": {"agree": 1, "disagree": 0}, "mean_difference": 0.17, "mean_absolute_difference_as_percent_of_the_mean_size": 0.0, "mean_absolute_difference_in_changes_between_members_as_percent_of_their_mean_size": 3.2}}}, {"quantity": "C 1s binding energy from the clean face's vacuum level, in eV", "methods_and_checks": ["Plane-wave PAW DFT in VASP 6.6.1, as the difference of total energies with and without a core hole, corrected on a surface for the hole's periodic images. Each functional takes the same structure, which r²SCAN+rVV10 in our DFT code relaxed, mostly from a learned potential's proposal. Each element's binding energies are tied to one measured line, so the functionals' agreement on their size shows little, and it's their changes between members that test them. The runs have a frozen core, and on our test molecules r²SCAN's 2p shifts of Al, Si, P and S were on average 6 to 7% larger than all-electron PySCF's, by up to 0.6 eV, and some metals' were off by as large a share or more. A small shift whose initial- and final-state parts nearly cancel can be off by a larger one. A member with unlike atoms of an element gives the sort that its note names. Unless the quantity names an element, that atom can be of another element from one member to the next, as the one that binds comes first. Outside metals each face has its own zero, its vacuum level, so a change of binding energy between faces includes that of their potentials, and spectra wouldn't show it as it stands. Members can differ in their site and coverage, and their own records have the known errors."], "members": [{"member": "Mo(NMe₂)₄", "note": "1s of C in C4H13MoN2O, bonded to 3 H and N; its own record has a doubt; its sort is unchecked against measurements", "r²SCAN": 291.0, "HSE06": 291.06, "PBEsol": 290.96}, {"member": "Mo(NtBu)₂(NMe₂)₂", "note": "1s of C in C8H19MoN2O, bonded to N and 3 C; its sort is unchecked against measurements", "r²SCAN": 291.41, "HSE06": 291.53, "PBEsol": 291.49}], "agreement": {"margin": 0.1, "all methods": {"on_each_member's_sign": {"agree": 2, "disagree": 0}, "on_each_pair's_order": {"agree": 1, "disagree": 0}}, "HSE06 against r²SCAN": {"on_each_member's_sign": {"agree": 2, "disagree": 0}, "on_each_pair's_order": {"agree": 1, "disagree": 0}, "mean_difference": 0.09, "mean_absolute_difference_as_percent_of_the_mean_size": 0.0, "mean_absolute_difference_in_changes_between_members_as_percent_of_their_mean_size": 14.6}, "PBEsol against r²SCAN": {"on_each_member's_sign": {"agree": 2, "disagree": 0}, "on_each_pair's_order": {"agree": 1, "disagree": 0}, "mean_difference": 0.02, "mean_absolute_difference_as_percent_of_the_mean_size": 0.0, "mean_absolute_difference_in_changes_between_members_as_percent_of_their_mean_size": 29.3}}}, {"quantity": "shift from the substrate's own line, of a surface atom that the species has changed, in eV", "methods_and_checks": ["Plane-wave PAW DFT in VASP 6.6.1, as the difference of total energies with and without a core hole, corrected on a surface for the hole's periodic images. Each functional takes the same structure, which r²SCAN+rVV10 in our DFT code relaxed, mostly from a learned potential's proposal. Each element's binding energies are tied to one measured line, so the functionals' agreement on their size shows little, and it's their changes between members that test them. The runs have a frozen core, and on our test molecules r²SCAN's 2p shifts of Al, Si, P and S were on average 6 to 7% larger than all-electron PySCF's, by up to 0.6 eV, and some metals' were off by as large a share or more. A small shift whose initial- and final-state parts nearly cancel can be off by a larger one. A member with unlike atoms of an element gives the sort that its note names. Unless the quantity names an element, that atom can be of another element from one member to the next, as the one that binds comes first. Outside metals each face has its own zero, its vacuum level, so a change of binding energy between faces includes that of their potentials, and spectra wouldn't show it as it stands. Members can differ in their site and coverage, and their own records have the known errors."], "members": [{"member": "Mo(NMe₂)₄", "note": "1s of surface O bonded to Si, and to Mo of the species; its own record has a doubt; its sort is unchecked against measurements", "r²SCAN": -1.35, "HSE06": -1.34, "PBEsol": -1.26}, {"member": "Mo(NtBu)₂(NMe₂)₂", "note": "1s of surface O bonded to Si, and to Mo of the species; its sort is unchecked against measurements", "r²SCAN": -1.1, "HSE06": -1.09, "PBEsol": -1.02}], "agreement": {"margin": 0.1, "all methods": {"on_each_member's_sign": {"agree": 2, "disagree": 0}, "on_each_pair's_order": {"agree": 1, "disagree": 0}}, "HSE06 against r²SCAN": {"on_each_member's_sign": {"agree": 2, "disagree": 0}, "on_each_pair's_order": {"agree": 1, "disagree": 0}, "mean_difference": 0.01, "mean_absolute_difference_as_percent_of_the_mean_size": 0.8, "mean_absolute_difference_in_changes_between_members_as_percent_of_their_mean_size": 0.0}, "PBEsol against r²SCAN": {"on_each_member's_sign": {"agree": 2, "disagree": 0}, "on_each_pair's_order": {"agree": 1, "disagree": 0}, "mean_difference": 0.085, "mean_absolute_difference_as_percent_of_the_mean_size": 6.9, "mean_absolute_difference_in_changes_between_members_as_percent_of_their_mean_size": 4.0}}}]}